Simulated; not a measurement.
{"formula": "PbMnIn2Br6", "space_group": "P2_1/c", "property": "magnetic ordering temperature, exchange couplings and magnons", "method": {"name": "r²SCAN+U+rVV10 (U = 1.7 eV on Mn) fit to collinear orders' energies, with a classical Monte Carlo", "program": "The DFT code and UppASD 6.0.2", "known_error": "On oxides and fluorides with a U it was mostly too low, and came within a quarter of the measured ordering temperature for 7 of 9 in our first test but only 1 of 11 in a second, where it gave 0.1 to 2 times the measured one, and it was far too high for a ferromagnetic iodide."}, "notes": ["The couplings are from the energies of collinear orders, with the relaxed crystal held. 13 runs were made, in cells of up to 40 atoms. The k-meshes have 12 to 24 points.", "The Curie–Weiss temperature is much rougher than an ordering temperature, and can have the wrong sign where couplings compete.", "With the same couplings, quantum spins S would have mean-field and Curie–Weiss temperatures (S + 1)/S times as large as these classical ones.", "With a U the couplings and magnons may still be too strong. Classical spins order too low, which can hide that in the temperature.", "The values leave out spin–orbit coupling.", "The remaining notes are on the crystal's structure and ground state.", "In our tests on five chlorides and bromides, the gap in r²SCAN with a U was up to 1.5 eV too narrow.", "With spin–orbit coupling a gap in r²SCAN+U+rVV10 is usually too narrow, so it needn't be nearer the real one than the gap without.", "r²SCAN+U+rVV10 can choose the wrong magnetic order, or give one to a crystal that really has none."], "caution": "Some of these results are doubtful; see the notes after them.", "structure": {"cell": {"a": 7.171, "b": 8.071, "c": 12.866, "beta": 122.57}, "sites": [["Pb", "2a", 0, 0, 0], ["Mn", "2d", 0.5, 0, 0.5], ["In", "4e", 0.2088, 0.0929, 0.7483], ["Br", "4e", 0.1378, 0.1678, 0.4546], ["Br", "4e", 0.2921, 0.7049, 0.4478], ["Br", "4e", 0.3806, 0.0275, 0.2633]], "relaxed_in": "r²SCAN+U+rVV10 (U = 1.7 eV on Mn)", "starting_structure": "a calculated one from the Alexandria database"}, "values": {"neel_temperature_K": null}, "ground_state": {"method": "r²SCAN+U+rVV10", "program": "dft", "energy_above_hull_meV_per_atom": 40, "magnetic_order": "antiferromagnetic"}, "notes_on_the_results": {"notes": ["The fit is too poor for any of the figures below to be given as a value. Such a misfit comes from couplings of more than two spins, from orbitals that are filled differently in different orders, or from longer couplings than could be fitted.", "They are fitted to E = −Σ J e·e over pairs of unit vectors, so a positive J favours parallel spins. There are 4 couplings, out to 8.1 Å, which take in those of longer bonds. Of the couplings, 3 are too small to tell from none, and taken as none. The fit misses the energies by 0.57 meV per spin, where those energies span 2.1 meV per spin. The spins are Mn 5.0 μB, by the orders' net moments.", "The chief couplings in meV, each with the first atom's number of such neighbours and how their spins lie: Mn–Mn −0.58 (2 at 7.17 Å, opposed).", "All of one atom's couplings add up to: Mn +1.17 meV. In such a sum each counts as positive where it favours this order. In the model, parallel spins lie 1.2 meV per spin above this order, with the structure held.", "In the model this order is stable against every small turn, so no spiral, canting or other order lies lower.", "In a classical Monte Carlo (UppASD) it orders at 0.11 K, against 4.5 K in mean field. Its couplings of over a twentieth of the strongest join the spins only into chains. The Monte Carlo's figure then rests on what little holds the order together, and on the shape of the sample that was simulated, so it isn't given as a value. Whether and where the real crystal orders would also depend on quantum fluctuations and on the anisotropy, which is left out. The Curie–Weiss temperature is −4.5 K for these classical spins.", "Magnons, by UppASD's linear spin-wave theory without anisotropy: their band is 0.47 meV wide, and long waves travel at 0.51 km/s in the fastest direction. The long waves' speed in the slowest direction couldn't be settled.", "The remaining notes are on the crystal's structure and ground state.", "The spins lie 7.2 Å or more apart and hardly couple, so they would be paramagnetic at all but the lowest temperatures.", "The ground state's band edges weren't searched for again with spin–orbit coupling, so its gap with that may be too wide."]}, "run_times": {"this_property": ["r²SCAN+U+rVV10 single point, 13 runs (spin-polarised): from 17 s to 35 s (both of those: 40 atoms, 12 k-points) on 16 vCPUs, summing to 5.4 min.", "UppASD, classical Heisenberg Monte Carlo temperature scan with the model's ground state and spin waves (4 spins and 4 couplings per cell, supercells of some thousands of spins): 24 s on 16 vCPUs (Intel Xeon).", "Together these used 93 vCPU-minutes."]}}